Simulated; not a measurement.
{"fragment": "CoH(PF3)4", "formula": "CoP4HF12", "covered_by": "PF3*, 3 in the cell, or 1.9 a nm²", "face": "CoAl(110)", "about": "Part of a network of reactions for the thermal atomic layer deposition of CoAl on itself. The slab was cut from the crystal at rev-vdW-DF2's lattice (a = 2.839 Å), and is 6.2 Å thick, with its lowest 50% of atoms held and Al and Co outermost. It's the face that NiAl and RhAl have lowest in rev-vdW-DF2, and its surface energy is 5% above that of CoAl's own lowest, (210), at the middle of the film's range of chemical potentials. In rev-vdW-DF2's tests of this slab with Cl, CO and an adatom, a finer k-mesh than the energies' moved an energy of adsorption by up to 0.02 eV (0.8%), a wider cell (where the site was the same) by 0.006 eV (0.3%), and more held layers by 0.04 eV (1.9%), where the percentages are of those energies' mean size. The clean slab has no moment in rev-vdW-DF2, but r²SCAN+rVV10 has a magnetic state that is 41 meV an atom lower, which isn't used.", "method": "Plane-wave PAW DFT in our DFT code. rev-vdW-DF2 made the structures and vibrations, from starts that learned potentials proposed, and r²SCAN+rVV10, optB88-vdW and RPBE are single points on those structures. optB88-vdW is close kin to rev-vdW-DF2, so their agreement shows little. RPBE has no dispersion, so it binds large fragments too weakly, to the slab and to each other. A star marks what is adsorbed. Energies are electronic, with no zero-point energy unless they say so. PET-MAD ran with D3 dispersion. The slab is Al56Co56, with its lowest 56 atoms held, in a cell of 1.60 nm² by 27.5 Å, with a dipole correction. Its k-mesh is 2×2 shifted for structures and 2×2 shifted for energies, which are extrapolated from a Gaussian smearing of 0.2 eV. Each energy had a search for lower electronic states. rev-vdW-DF2's also tested for a magnet, and the other methods have spin only where it found one. In a bond or a structure the slab's atoms are marked (s) and the layer's (l), and z is from the slab's highest atom under the layer alone. Atoms count as bonded within 1.22 times the sum of their covalent radii plus 0.1 Å, and hollows of different stacking aren't told apart. Wavenumbers are with the slab held still, so by the reduced mass the stretch of a bond to one of its atoms is too low, by up to about half where that atom is much the lighter. The layer is held still too, so the stretch of a heavy atom's bond to one of its light atoms can be several times too low. The layer's copies are spectators, and whatever the equation names is added to them. Every structure has that same count, which stay whole on the slab but are arranged anew, and its energy is taken against the layer alone, as its own search arranged it, which needn't be the lowest way. What is added can squeeze the spectators into the rest of a small cell, which can cost more than on a wide face at this coverage. Only a metal atom that is added, bare or in a complex, may bond to spectators, and not if one of its ligands is their like. Any other bond to one counts as another species, and so as another step. Whether such a layer would form, or last at a process's temperature, isn't tested here.", "the_layer_alone_in_rev-vdW-DF2": {"copies_by_their_bonds": {"P to 1 Co": 3}}, "known_errors": ["Against 9 binding energies of H, O and small molecules on Ru, Rh and Ir, derived from measurements, the mean absolute error was 0.33 eV (29% of the mean size) in rev-vdW-DF2, 0.49 (43%) in r²SCAN+rVV10, 0.33 (29%) in optB88-vdW and 0.29 (25%) in RPBE. In rev-vdW-DF2, all of them were too strong. RPBE's error is mostly that of NH₃ and two alkanes, which it binds too weakly or not at all. In rev-vdW-DF2, 7 differences between them of over 0.2 eV (0.61 on average) were 25% off, and 100% had the right sign. So rev-vdW-DF2 missed our pass mark (0.2 eV and 25%, with differences under 50% off and 85% right in sign). Trends between faces are barely tested. No measured case had a halogen, a precursor or a large ligand, or was on Mo or a compound.", "In all 26 whole reactions that were checked against tabulated enthalpies (of metal halides, carbonyls and RuO₄), all four methods put the way from the gaseous precursor to the film too far uphill, by a mean 1.6 to 1.9 eV a molecule (47% to 57% of the mean size). Their spread doesn't show this error, and how it's shared among the steps is unknown.", "That check is of clean faces. Among spectators only two values were checked, water's binding among O on Ru and CO's barrier to burning among O on Rh (with 0.44 of a layer, against the measured 0.5), and the mean absolute error was 0.18 eV (20% of the mean size) in rev-vdW-DF2, 0.33 (37%) in r²SCAN+rVV10, 0.18 (21%) in optB88-vdW and 0.27 (30%) in RPBE. These are too few for a pass.", "A lower arrangement may exist. A fragment that is no step's reactant has seldom had such a start.", "Of 161 random states and tops on covered faces, a search twice as long from another seed found one lower by over 0.1 eV for 29 (18%), by 1.12 eV at most, and only a higher one for 25. It found one for 1 of the 2 that had none.", "In 14 random cases with no spin in the narrower cells, VASP's r²SCAN+rVV10 gave the saddles' heights over their two ends within 0.008 eV of this program's on average (1.0% of their mean size), and 0.04 eV at worst."], "search": "The learned potential PET-MAD relaxed 56 starts, and then 32 changes to the lowest. The starts brought the free molecule down onto the layer or into a hole in it, or took its poses from the clean face, so a lower form may lie behind a barrier. Another learned potential relaxed the lowest again. DFT relaxed 4 of the proposed structures.", "reaction": "CoH(PF3)4(g) → CoH(PF3)4*", "its_energy_eV": {"covered": {"rev-vdW-DF2": -0.68, "r²SCAN+rVV10": -0.84, "optB88-vdW": -0.95, "RPBE": 0.32, "range": "1.27 eV, 182% of their mean size (0.27 eV without RPBE)", "signs": "differ, but only by RPBE's"}, "clean": {"rev-vdW-DF2": -0.54, "r²SCAN+rVV10": -0.62, "optB88-vdW": -0.72, "RPBE": 0.27}}, "rise_from_the_clean_face_eV": {"rev-vdW-DF2": -0.15, "r²SCAN+rVV10": -0.22, "optB88-vdW": -0.22, "RPBE": 0.06, "range": "0.28 eV, 172% of their mean size (0.07 eV without RPBE)", "signs": "differ, but only by RPBE's"}, "in_rev-vdW-DF2": {"bonded": "it lies clear of the slab", "bonded_on_the_clean_face": "no bond to the slab", "bonds_to_the_slab_Å": "none, and the nearest contact is 3.07 Å", "own_bonds_Å": {"Co1–P3": 2.07, "F2–P3": 1.58, "P3–F4": 1.58, "P3–F5": 1.58, "Co1–P7": 2.08, "F6–P7": 1.57, "P7–F8": 1.57, "P7–F9": 1.57, "Co1–P11": 2.07, "F10–P11": 1.58, "P11–F12": 1.58, "P11–F13": 1.58, "Co1–P15": 2.07, "F14–P15": 1.58, "P15–F16": 1.58, "P15–F17": 1.58, "Co1–H18": 1.5}, "bader_charge_e": -0.12, "bader_charges_e": {"Co1": 0.01, "F2": -0.79, "P3": 2.38, "F4": -0.81, "F5": -0.81, "F6": -0.79, "P7": 2.42, "F8": -0.79, "F9": -0.79, "F10": -0.81, "P11": 2.38, "F12": -0.79, "F13": -0.8, "F14": -0.79, "P15": 2.38, "F16": -0.81, "F17": -0.81}, "work_function_eV": {"the_layer_alone": 5.36, "with_it": 5.22}, "wavenumbers_cm-1": "11 16 25 25 28 30 36 39 40 44 55 59 71 74 78 176 181 183 205 210 215 215 223 225 324 331 334 342 346 349 357 358 387 389 399 486 488 503 509 621 640 792 794 811 814 820 821 827 828 852 861 863 899 1915", "to_the_nearest_spectators_Å": ["F13–F(l) 2.88", "F10–F(l) 3.05", "F10–F(l) 3.14"], "structure_Å": "Co1 0.00 0.00 4.47; F2 -3.01 0.53 5.34; P3 -2.01 0.36 4.14; F4 -2.44 1.65 3.32; F5 -2.84 -0.69 3.31; F6 -0.92 -1.06 7.29; P7 -0.01 -0.02 6.54; F8 1.33 -0.30 7.31; F9 -0.45 1.28 7.31; F10 2.66 1.14 3.28; P11 1.40 1.49 4.16; F12 2.15 2.17 5.37; F13 0.99 2.81 3.39; F14 1.02 -2.90 5.31; P15 0.68 -1.92 4.11; F16 2.02 -2.10 3.30; F17 -0.21 -2.91 3.27; H18 -0.01 0.04 2.97; F(l) -1.33 4.43 2.85; F(l) 4.23 3.71 2.82; F(l) 5.78 1.13 2.89"}, "run_times": ["a search for a fragment's layers with the learned potential PET-MAD (156 atoms): 3,904 s on 16 vCPUs (AMD EPYC).", "anneals by molecular dynamics, and relaxations with a learned potential, and not DFT (124 atoms): 142 s on one shared H100.", "relaxations with a learned potential, and not DFT, 2 runs (124 to 142 atoms): 2 to 3 s each on one shared H100.", "rev-vdW-DF2 relaxation of a slab in our DFT code, 8 runs (124 to 142 atoms): 57 to 838 s each on 16 vCPUs (AMD EPYC, Intel Xeon).", "rev-vdW-DF2 single point on a slab in our DFT code, with a search for lower electronic states, 4 runs (124 to 142 atoms): 51 to 941 s each on 16 vCPUs (AMD EPYC, Intel Xeon).", "a search for a fragment's poses with the learned potential PET-MAD (130 atoms): 1,207 s on 16 vCPUs (AMD EPYC).", "a search for a fragment's poses among spectators with the learned potential PET-MAD (142 atoms): 483 s on 16 vCPUs (AMD EPYC).", "r²SCAN+rVV10 single point on a slab in our DFT code, with a search for lower electronic states, 2 runs (124 to 142 atoms): 166 to 666 s each on 16 vCPUs (AMD EPYC, Intel Xeon).", "optB88-vdW single point on a slab in our DFT code, with a search for lower electronic states, 2 runs (124 to 142 atoms): 67 to 85 s each on 16 vCPUs (AMD EPYC, Intel Xeon).", "RPBE single point on a slab in our DFT code, with a search for lower electronic states, 2 runs (124 to 142 atoms): 38 to 57 s each on 16 vCPUs (AMD EPYC).", "rev-vdW-DF2 force constants of an adsorbate by finite differences in our DFT code, 3 runs (142 atoms): 1,298 to 2,737 s each on 16 vCPUs (AMD EPYC, Intel Xeon)."]}